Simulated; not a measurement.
{"formula": "LuCdSn", "space_group": "I4/mmm", "property": "electric field gradients and quadrupole couplings", "method": {"name": "r²SCAN", "program": "dft", "known_error": "In our tests on 74 crystals, 83 quadrupole couplings of various elements lay typically 10% from the measured ones, and within 25% four times in five, though small ones can be far off."}, "notes": ["The gradients are for atoms at rest. Vzz is the tensor's principal value of largest size. A coupling is the size of eQVzz/h, for the isotope's tabulated quadrupole moment Q (Stone, IAEA, INDC(NDS)-0833, 2021).", "Spin–orbit coupling is left out, which can move the gradients at and beside Lu and Sn. In our tests it moved some heavy elements' by next to nothing, and Bi's in Bi₂Se₃ by over half."], "caution": "Some of these results are doubtful; see the notes after them.", "values": {"sites": {"Lu": {"Vzz_1e21_V_per_m2": 5.71, "asymmetry": 0.0, "Vzz_axis": "along c (towards a neighbouring Sn)", "isotope": "175Lu", "quadrupole_coupling_size_MHz": 482, "highest_NQR_line_MHz": 103}, "Cd": {"Vzz_1e21_V_per_m2": 3.35, "asymmetry": 0.76}, "Sn": {"Vzz_1e21_V_per_m2": 12.8, "asymmetry": 0.0}}}, "structure": {"cell": {"a": 4.312, "c": 15.634}, "sites": [["Lu", "4e", 0, 0, 0.1631], ["Cd", "4c", 0, 0.5, 0], ["Sn", "4e", 0, 0, 0.3564]], "relaxed_in": "r²SCAN", "starting_structure": "a calculated one, made by putting other elements into a structure from the Materials Project or the Crystallography Open Database and relaxing it with the learned potential PET-OMat"}, "ground_state": {"method": "r²SCAN", "program": "dft", "energy_above_hull_meV_per_atom": 1, "magnetic_order": "none"}, "notes_on_the_results": {"notes": ["At Cd and Sn, a coarser mesh of k-points may change the gradient by up to a quarter, or by 0.04 × 10²¹ V/m² where it is small."]}, "run_times": {"this_property": ["r²SCAN single point with electric field gradients (6 atoms, 3,087 k-points): 29 s on 16 vCPUs (Intel Xeon).", "r²SCAN single point with electric field gradients (6 atoms, 1,600 k-points): 25 s on 4 vCPUs (Intel Xeon).", "Together these used 9.4 vCPU-minutes."]}}